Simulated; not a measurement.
{"fragment": "OH", "formula": "HO", "face": "RuAl(100)", "about": "Part of a network of reactions for the thermal atomic layer deposition of RuAl on itself. The slab was cut from the crystal at rev-vdW-DF2's lattice (a = 2.993 Å), and is 8.8 Å thick, with its lowest 57% of atoms held and Al outermost. In rev-vdW-DF2 it had the lowest surface energy of 8 endings of 5 low-index faces that aren't polar, each in its smallest cell, at chemical potentials midway between those of the film's equilibria with its two neighbouring solids. In rev-vdW-DF2's tests of this slab with Cl, CO and an adatom, a finer k-mesh than the energies' moved an energy of adsorption by up to 0.02 eV (0.9%), a wider cell (where the site was the same) by 0.02 eV (0.9%), and more held layers by 0.02 eV (1.2%), where the percentages are of those energies' mean size.", "method": "Plane-wave PAW DFT. rev-vdW-DF2 made the structures and vibrations, from starts that learned potentials proposed, and r²SCAN+rVV10, optB88-vdW and RPBE are single points on those structures. optB88-vdW is close kin to rev-vdW-DF2, so their agreement shows little, and RPBE has no dispersion, so it binds large fragments too weakly. A star marks what is adsorbed. Each fragment is alone in its cell on a clean face, where a film that grows is crowded and rough. Energies are electronic, with no zero-point energy unless they say so. The slab is Al48Ru36, with its lowest 48 atoms held, in a cell of 1.07 nm² by 25 Å, with a dipole correction. Its k-mesh is 2×2 shifted for structures and 3×3 for energies, which are extrapolated from a Gaussian smearing of 0.2 eV. Each energy had a search for lower electronic states. rev-vdW-DF2's also tested for a magnet, and the other methods have spin only where it found one. Free molecules and solids were relaxed in rev-vdW-DF2 too, in cells and meshes of their own, and each method has one cutoff for them and the slab. Atoms count as bonded within 1.22 times the sum of their covalent radii plus 0.1 Å, and hollows of different stacking aren't told apart. Wavenumbers are with the slab held still, so by the reduced mass the stretch of a bond to one of its atoms is too low, by up to about half where that atom is much the lighter.", "search": "The learned potential PET-MAD relaxed 32 starts, which were made by docking it at random sites. It then tried 16 changes to the lowest. Another learned potential relaxed 48 more starts. DFT relaxed 3 of the proposed structures.", "known_errors": ["Against 9 binding energies of H, O and small molecules on Ru, Rh and Ir, derived from measurements, the mean absolute error was 0.33 eV (29% of the mean size) in rev-vdW-DF2, 0.49 (43%) in r²SCAN+rVV10, 0.33 (29%) in optB88-vdW and 0.29 (25%) in RPBE. In rev-vdW-DF2, all of them were too strong. RPBE's error is mostly that of NH₃ and two alkanes, which it binds too weakly or not at all. In rev-vdW-DF2, 7 differences between them of over 0.2 eV (0.61 on average) were 25% off, and 100% had the right sign. So rev-vdW-DF2 missed our pass mark (0.2 eV and 25%, with differences under 50% off and 85% right in sign). Trends between faces are barely tested. No measured case had a halogen, a precursor or a large ligand, or was on Mo or a compound.", "A random 75 early fragments were searched again, about three times as hard and from another seed. In rev-vdW-DF2 that found a state over 0.1 eV lower (3% of a mean formation energy) in 6 of them, by at most 0.8 eV. The larger ones among them had had about 50 to 65 starts on PET-MAD, where later ones have 112."], "formation_energy_eV": {"reaction": "H2O(g) → OH* + 0.5 H2(g)", "rev-vdW-DF2": -1.37, "r²SCAN+rVV10": -1.34, "optB88-vdW": -1.47, "RPBE": -1.06, "range": "0.41 eV, 31% of their mean size (0.13 eV without RPBE)", "signs": "agree"}, "in_rev-vdW-DF2": {"bonded": "O to 2 Al", "bonds_to_the_slab_Å": {"O1–Al(s)": [1.98, 1.98]}, "own_bonds_Å": {"O1–H2": 0.98}, "bader_charge_e": -0.94, "bader_charges_e": {"O1": -1.47, "H2": 0.53}, "work_function_eV": {"clean": 3.36, "with_it": 3.35}, "largest_move_of_a_slab_atom_Å": 0.18, "wavenumbers_cm-1": "171 216 385 472 814 3592", "poses_and_their_eV_above_it_on_the_structures_mesh": [["O to 2 Al", 0.0], ["O to 1 Al", 0.05]], "structure_Å": "O1 0.00 0.00 1.55; H2 0.42 0.64 2.16; Al(s) -1.12 0.77 0.12; Al(s) 1.14 -0.74 0.12"}, "run_times": ["a search for a fragment's poses with the learned potential PET-MAD (86 atoms): 77 s on 16 vCPUs (AMD EPYC).", "relaxations with a learned potential, and not DFT (86 atoms): 5 s on one shared H100.", "rev-vdW-DF2 relaxation of a slab, 4 runs (84 to 86 atoms): 28 to 88 s each on 16 vCPUs (AMD EPYC).", "rev-vdW-DF2 single point on a slab, with a search for lower electronic states, 4 runs (84 to 86 atoms): 19 to 325 s each on 16 vCPUs (AMD EPYC).", "r²SCAN+rVV10 single point on a slab, with a search for lower electronic states, 2 runs (84 to 86 atoms): 89 to 167 s each on 16 vCPUs (AMD EPYC).", "optB88-vdW single point on a slab, with a search for lower electronic states, 2 runs (84 to 86 atoms): 42 to 51 s each on 16 vCPUs (AMD EPYC).", "RPBE single point on a slab, with a search for lower electronic states, 2 runs (84 to 86 atoms): 21 to 37 s each on 16 vCPUs (AMD EPYC).", "rev-vdW-DF2 force constants of an adsorbate by finite differences in the DFT code (86 atoms): 235 s on 16 vCPUs (AMD EPYC)."]}